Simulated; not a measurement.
{"formula": "CoC4N2H4Cl2", "space_group": "Cmmm", "property": "refractive index and optical absorption", "method": {"name": "r²SCAN+rVV10 by independent particles, moved to HSE06's gap, without excitons, local fields, phonons or spin–orbit coupling", "program": "dft", "known_error": "We have no test on magnets, and in our tests on 54 other crystals with direct gaps over 1.2 eV, it missed the refractive index measured below the gap by 3% on average."}, "notes": ["The onsets share the error of HSE06's gap. In our tests on 44 magnetic insulators of 3d metals, HSE06 missed the measured gap, mostly an edge of absorption, by 0.7 eV on average, and was usually too wide.", "The remaining notes are on the crystal's structure and ground state.", "Without a U, the gap in r²SCAN+rVV10 of a compound with moments on an open d shell can be several times too narrow.", "r²SCAN+rVV10 can choose the wrong magnetic order, or give one to a crystal that really has none."], "caution": "Some of these results are doubtful; see the notes after them.", "values": {"refractive_index_at_long_wavelengths": 1.89, "electronic_permittivity": 3.58, "refractive_index_at_589_nm": 1.96, "refractive_index_at_589_nm_by_polarisation": {"along a": 2.07, "along b": 2.01, "along c": 1.79}, "birefringence_at_long_wavelengths": 0.243, "birefringence_at_589_nm": 0.29, "abbe_number": 15, "onset_of_direct_absorption_at_1_per_μm_eV": 3.11, "onset_above_band_gap_eV": 0.19, "onset_of_direct_absorption_at_10_per_μm_eV": 3.3, "direct_absorption_at_589_nm_per_μm": 0, "efficiency_of_an_ideal_solar_cell_0.5_μm_thick_by_direct_absorption_percent": 3.1}, "structure": {"cell": {"a": 6.994, "b": 12.016, "c": 3.491}, "sites": [["Co", "2a", 0, 0, 0], ["C", "8p", 0.0989, 0.4051, 0], ["N", "4g", 0.3011, 0, 0], ["H", "8p", 0.178, 0.328, 0], ["Cl", "4j", 0, 0.1422, 0.5]], "relaxed_in": "r²SCAN+rVV10", "starting_structure": "a measured one from the Crystallography Open Database"}, "ground_state": {"method": "r²SCAN+rVV10", "program": "dft", "energy_above_hull_meV_per_atom": 182, "magnetic_order": "antiferromagnetic"}, "notes_on_the_results": {"notes": ["Every transition is moved up by 1.57 eV, which makes the least direct gap 3.10 eV, as in HSE06. The band gap in HSE06 is 2.92 eV, and without phonons nothing is absorbed between the two.", "The transition across r²SCAN+rVV10's least direct gap is weak: its Kane energy 2|p|²/m is 0.26 eV, as a mean over polarisations (0.77 along a, 0.01 along b and 0.00 along c). The first transition at that point whose mean Kane energy is 1 eV or more lies 2.76 eV higher.", "Some polarisation reaches 1 per μm at 3.10 eV, and at 3.35 eV all of them do, a spread of 0.25 eV. By axis, it is first reached at 3.10 eV along a, 3.34 eV along b and 3.27 eV along c.", "Up to 10 eV, the mean ε₂, smoothed, has 5 peaks, of which the lowest in energy and the most prominent are 1.5 at 3.4 eV, 4.4 at 6.1 eV, 2.7 at 8.1 eV and 3.2 at 9.5 eV.", "Sunlight (AM1.5G) offers 2.3 mA/cm² above the band gap of 2.92 eV, of which a film 500 nm thick on a mirror, with no reflection at its front, absorbs 1.3 by direct transitions. With only the radiative loss of a perfect absorber with that gap, a film's efficiency would be 3.1%. That is as uncertain as the absorption near the edge.", "The shift exceeds the gap that it corrects, so the strength of the absorption near the edge is uncertain. Where that absorption is strong, the index is uncertain too, even at long wavelengths. In a magnet one shift for all transitions is crude, and those within an ion's own shell, which colour many such crystals, are missing. Its magnetic order, with its orbitals, has less symmetry than the given structure, and so adds to any difference between polarisations. Domains, or warmth, would average that part out. Local fields would lower the index and the absorption most for light polarised perpendicular to its layers. In our tests on four layered semiconductors, that index less the one within the layers was 0.2 to 0.6 too high, so a large birefringence may be half the real one, and a small one many times too small or of the wrong sign.", "The order of its spins splits polarisations that the given structure makes alike, so the spread of the onsets is unsure, and the birefringence may owe something to that order.", "The remaining notes are on the crystal's structure and ground state.", "In its magnetic order, a distortion strains the crystal by up to 0.4% and shifts atoms by up to 0.02 Å, which is averaged out in the structure that is given."]}, "run_times": {"this_property": ["HSE06 single point with band energies (26 atoms, 30 k-points, bands at 7 k-points, spin-polarised): 47 s on 16 vCPUs (AMD EPYC).", "r²SCAN+rVV10 single point with independent-particle optics, 2 runs (26 atoms, 128 k-points, spin-polarised): 53 s (1 k-point for the optics, 46 empty bands) and 6.3 min (78 empty bands) on 16 vCPUs (AMD EPYC).", "Together these used 2.1 vCPU-hours."]}}